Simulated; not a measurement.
{"formula": "V3Te4", "space_group": "C2/m", "property": "dilute substitutional solute", "of": {"solute": "Si"}, "method": {"name": "r²SCAN supercell, relaxed in a fixed cell and corrected for its strain", "program": "dft", "known_error": "In pure non-magnetic metals, plain r²SCAN missed 22 measured heats of solution by 0.13 eV on average and up to 0.5, 32 changes of volume by 0.6 Å³ and up to 3.8, with transition metals' the worst, and 18 bindings with a vacancy by 0.07 eV and up to 0.2, and all three heats at saturation were 0.3 to 0.7 eV too high; no compound was checked; no magnet was checked in this functional."}, "notes": ["One atom of Si took the place of one of V or Te in a ferromagnetic supercell of 56 atoms that repeats every 10.6 Å, and the atoms were relaxed in the fixed cell. Each of four unlike sites was calculated.", "An element's sites are numbered in the order in which the structure lists them.", "The values leave out spin–orbit coupling.", "The remaining notes are on the crystal's structure and ground state.", "r²SCAN can give a metal moments that are too large, or that the real one lacks, and can choose the wrong order.", "r²SCAN's large moments on V made several metals' volumes over 5% too large in our tests."], "caution": "The crystal's structure or ground state is in some doubt; see the notes after the results.", "values": {"replaces": "V", "site": ["V", "4i", 0.2571, 0, 0.2873], "heat_of_solution_from_its_element_eV": 0.94, "chemical_potential_of_the_replaced_atom_for_that_heat_from_its_element_eV": -0.92, "heat_of_solution_at_saturation_eV": 1.18, "change_of_volume_Å3_per_solute_atom": 4.4}, "structure": {"cell": {"a": 14.035, "b": 3.998, "c": 6.931, "beta": 118.02}, "sites": [["V", "2a", 0, 0, 0], ["V", "4i", 0.2571, 0, 0.2873], ["Te", "4i", 0.1134, 0, 0.4518], ["Te", "4i", 0.3647, 0, 0.0253]], "relaxed_in": "r²SCAN", "starting_structure": "a measured one from the Crystallography Open Database"}, "ground_state": {"method": "r²SCAN", "program": "dft", "energy_above_hull_meV_per_atom": 0, "magnetic_order": "ferromagnetic", "kind_of_order_is_decided_in_this_method": false}, "notes_on_the_results": {"notes": ["Its heat of solution on V2 is 0.94 eV, counted from Si (space group Fd-3m). That is for the growth of the host that favours the solute most, with a chemical potential, counted from the element at 0 K, of −0.92 eV for V, in equilibrium with solid VTe₂ (structure by analogy). The heat would be 1.38 eV on V1, 1.92 eV on Te1 and 1.92 eV on Te2, in the growth that favours each. At saturation the heat on V2 is 1.18 eV, with chemical potentials, counted from the elements at 0 K, of −0.24 eV for Si and −0.92 eV for V, in equilibrium with solid VTe₂ (structure by analogy) and solid VSi₂ from the Materials Project. That heat depends on how stable solid VTe₂ really is, for which only a predicted structure was used. The higher the heat at saturation, the less dissolves.", "With the Si on V2, relaxing moves the nearest atoms: 6 Te by between 0.18 Å inwards and 0.08 Å outwards; 1 V by 0.02 Å outwards. The Si ends 0.22 Å off the site, and as nearest neighbours has 6 Te at 2.65 to 3.03 Å and 1 V at 3.44 Å. By the cell's stress and the host's bulk modulus, each atom of Si would swell the crystal by 4.4 Å³, or 18% of a mean atom's volume. The Si has next to no moment. It changes the crystal's net moment by −2.90 μB.", "On V1 the Si would change the volume by +6.4 Å³, has next to no moment, and has 6 Te at 2.83 to 2.87 Å and 2 V at 3.26 Å. On Te1 it would change the volume by −13.1 Å³, has a moment of 0.27 μB against the host's, and has 4 V at 2.48 to 2.52 Å. On Te2 it would change the volume by −13.8 Å³, has a moment of 0.28 μB against the host's, and has 5 V at 2.57 Å.", "No site between the atoms was calculated. Each cell was relaxed again after the Si had been pushed 0.3 Å off its place, so that no symmetry could hold it. That gained no more than 0.02 eV. A lower form may still have been missed. Zero-point motion and the entropy of vibrations are left out.", "The remaining notes are on the crystal's structure and ground state.", "Its volume ends 10% larger and its cell's b ends 8% longer than in the measured structure from which it began, which is beyond the usual error.", "Learned potentials relaxed some other structures of this formula and put them higher, and DFT didn't calculate them, so one may still be lower.", "The magnetic order is undecided, since the lowest states are too close to rank with confidence."]}, "run_times": {"this_property": ["Choice of a supercell: 3 s on 16 vCPUs (AMD EPYC).", "r²SCAN single point (7 atoms, 1,080 k-points, spin-polarised): 72 s on 16 vCPUs (AMD EPYC).", "r²SCAN single point, 8 runs (spin-polarised): from 74 s (7 atoms, 1,080 k-points) to 7.0 min (56 atoms, 135 k-points) on 16 vCPUs, summing to 37 min.", "r²SCAN relaxation in a fixed cell, 12 runs (56 atoms, 18 k-points, spin-polarised): from 79 s (4 steps) to 5.0 min (9 steps) on 16 vCPUs (AMD EPYC), summing to 37 min.", "Together these used 20 vCPU-hours.", "Its runs, timed or not, include those on the perfect crystal, but not any shared ones behind its elements' energies and its competing phases."]}}